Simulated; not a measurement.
{"material": "amorphous Al₀.₆Sc₀.₄O₁.₅ on InGaAs₂", "family": "amorphous insulators on silicon, germanium and other cubic channels", "design": {"channel": "InGaAs2", "host": "Al", "guest": "Sc", "share": 0.4, "nitrogen": 0}, "what": "band alignment of amorphous Al₀.₆Sc₀.₄O₁.₅ and InGaAs₂(001), as the mean of 10 stacks", "method": "A stack is periodic, with two abrupt interfaces on InGaAs₂(001), and has no native oxide, interlayer or hydrogen. No fixed charge is added. Both of the channel's faces end in Ga and In. The insulator has just enough extra anions to take the electrons of the faces' cut bonds. The channel is an unstrained, ordered cell of eight atoms, and not a random alloy. The insulator was melted and quenched between the faces by the learned potential PET-MAD, with every mass set to 25 u, under restraints that keep the channel whole, its back bonds free of anions, the anions apart and the film unpolarised. Then r²SCAN relaxed it for up to about eight steps at one k-point, with the channel's inner planes held, and lined up the two sides by the potentials at their atoms. The insulator's edges are medians over 6 cells of the glass alone, which PET-MAD quenched and r²SCAN relaxed. They are from PBE0 with 1/ε∞ of exact exchange, in one snapshot of PET-MAD's zero-point and 300 K vibrations. The channel's edges are HSE06's at r²SCAN's lattice, with the valence edge raised as spin–orbit coupling raises r²SCAN's. The code is our DFT code, but for the channel's lattice and spin–orbit shift and the glass's ε∞, which are VASP's. VASP is version 6.6.1, in our patched build r9 for the channel, and our patched build r10 for the permittivity. Stacks and cells of the glass are tested by their structures, with limits of our own, and those that fail are left out of the means. A stack fails if no chain of bonds leads through its insulator, if it holds a molecule of N₂, or if it partly crystallised. A cell of the glass fails for either of the last two reasons, and also counts as partly crystallised if neighbouring cations' bond-order vectors q₆ overlap by over 0.5 on average. One with a bond between two anions is also run in r²SCAN on 2×2×2 k-points, and fails unless it has a gap of at least 0.5 eV there. Any that fail several tests are counted under only one. The method's own check against measurements was made without these tests. PET-MAD gives forces in two ways, as the gradient of its energy and by a quicker direct prediction, which needn't agree with it. The glass alone was quenched with the gradient. The stacks, and the glasses in the method's own check against measurements, were quenched with the direct forces. On average, the middles of the stacks' films are 89% as dense as the glass. The optical permittivity is from r²SCAN in VASP.", "check_against_measurements": {"summary": "This method failed its check, against internal photoemission from one group on 12 channels and photoemission from seven groups on silicon. Between channels, a change in the insulator's conduction edge over the channel's valence edge was 0.68 eV off (root mean square), where 0.5 was allowed and predicting no change gives 0.70. A change of insulator was 0.69 eV off for electrons, against 0.64, and 0.87 for holes, against 0.92. Without silica, both were about twice as far off as predicting no change. Against internal photoemission, the conduction edges of insulators other than silica lay 0.5 eV too low on silicon, on average, and 0.5 eV too high on germanium. Barriers for holes were 0.7 eV too high on average, and Al₂O₃'s and HfO₂'s on silicon 0.9 to 2.3 eV too high. Nine of the alloy channels weren't compared, SiGe among them. The channel's gap, which the barrier for electrons subtracts, is unchecked, as are the density, the permittivity and the bonds.", "properties": {}}, "caveats": ["The potential feels no long-range field, and it sets where the ions near the interface end up, and so the interface's dipole. Melting eight pairs again in r²SCAN moved their mean barriers by up to 0.7 eV, and the standard errors leave that out.", "A stack has a gap if r²SCAN gives it over 0.3 eV at its one k-point. The others are averaged in, and the mean is unsound if they are the majority.", "By our own rule, a cell is partly crystallised if its cations' strongest Bragg peak is over half a perfect crystal's. Glassy ones have 0.15 to 0.4 of it, and some lie between.", "The hybrid's gaps of these glasses can miss those of real films by about 2 eV either way. Silica's is 9.9 eV against a measured 8.9 (Afanas'ev and Stesmans, 2000)."], "against_photoemission": "This very pair wasn't compared. In the check's Al₂O₃ on InGaAs₂, the insulator's conduction edge over the channel's valence edge is 0.27 eV below one group's measured value, and the barrier for holes is 1.33 eV above what follows from that group's gap of the insulator. This design may miss by another amount.", "percent_of_stacks_with_a_gap": 100.0, "channel_gap_ev": 0.52, "values": {"electron_barrier_ev": 2.97, "hole_barrier_ev": 3.193, "insulator_gap_ev": 6.684, "density_g_cm3": 3.272, "optical_permittivity": 3.285}, "standard_errors_of_sampling": {"electron_barrier_ev": 0.102, "hole_barrier_ev": 0.106, "insulator_gap_ev": 0.047, "density_g_cm3": 0.029, "optical_permittivity": 0.017}, "standard_deviation_between_stacks_ev": 0.31, "with_the_glass_edges_from": {"r2scan": {"electron_barrier_ev": 2.237, "hole_barrier_ev": 1.825}, "hse06": {"electron_barrier_ev": 2.569, "hole_barrier_ev": 2.603}, "dielectric_dependent_pbe0_at_rest": {"electron_barrier_ev": 3.092, "hole_barrier_ev": 3.345}}, "tests_of_the_structures": {"stacks": {"calculated": 10, "passed": 10}, "cells_of_the_glass": {"calculated": 6, "passed": 6}}, "definitions": "The barrier for holes is the channel's valence edge less the insulator's, and that for electrons is the insulator's conduction edge less the channel's. By our own rule, the glass's valence edge passes over one filled level for every 20 anions, which in oxides usually puts it 0.2 to 0.7 eV under the highest, and with nitrogen can put it further. Its conduction edge passes over up to as many empty levels that are spread over fewer than ten atoms.", "run_times": ["r²SCAN and HSE06 on the channel's crystal in our DFT code (8 atoms): 279 s on 16 vCPUs (AMD EPYC).", "melt and quench of the insulator on the channel with PET-MAD, 10 runs (260 atoms): 1,115 to 1,648 s each on 16 vCPUs (AMD EPYC).", "r²SCAN relaxation of the stack in our DFT code, 10 runs (260 atoms): 337 to 635 s each on 16 vCPUs (Intel Xeon).", "melt, quench and vibrations of the glass with PET-MAD, on its energy's gradient, 6 runs (120 atoms): 4,727 to 6,470 s each on 4 vCPUs (AMD EPYC).", "r²SCAN relaxation of the glass in our DFT code, 6 runs (120 atoms): 96 to 236 s each on 16 vCPUs (AMD EPYC, Intel Xeon).", "levels of the glass in our DFT code, once with HSE06 and twice with dielectric-dependent PBE0, 6 runs (120 atoms): 203 to 585 s each on 16 vCPUs (AMD EPYC, Intel Xeon)."]}